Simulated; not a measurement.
{"formula": "C11H9N3", "space_group": "P-1", "property": "spin–orbit splittings at the band edges", "method": {"name": "r²SCAN with spin–orbit coupling", "program": "dft", "known_error": "In our tests on 11 semiconductors with no atom heavier than tellurium, r²SCAN's split-off energies were typically 5% under the measured ones (in Carrier and Wei, arXiv:cond-mat/0403409), while its gaps are usually too narrow, and its spin splittings have had only one test against measurement (Sakano et al., arXiv:1205.3005)."}, "notes": ["The bands, and so the gap, were made self-consistent with spin–orbit coupling, with no atom moved.", "The crystal has an inversion, which with time reversal keeps every level twofold, so no band's spins are split.", "Coordinates of k are in the reciprocal axes of the conventional cell.", "The remaining notes are on the crystal's structure and ground state.", "In a crystal of molecules, the gap in r²SCAN+rVV10 was typically 35 to 45% narrower than by G₀W₀ in our tests."], "values": {"r²SCAN_gap_without_the_coupling_eV": 2.77, "r²SCAN_gap_with_the_coupling_eV": 2.77, "valence_top_at": "zone-boundary point k = (0.5, 0, 0.5)", "conduction_bottom_at": "near k = (0.1, −0.25, 0.12)", "valence_spin_splitting_meV": 0, "valence_spin_splitting_coefficient_α_eV_Å": 0, "conduction_spin_splitting_meV": 0, "conduction_spin_splitting_coefficient_α_eV_Å": 0}, "structure": {"cell": {"a": 7.853, "b": 8.035, "c": 7.862, "alpha": 83.84, "beta": 76.76, "gamma": 64.35}, "sites": [["C", "2i", 0.0264, 0.2164, 0.4452], ["C", "2i", 0.0513, 0.0783, 0.1534], ["C", "2i", 0.0493, 0.3477, 0.6986], ["C", "2i", 0.1357, 0.2527, 0.5451], ["C", "2i", 0.1515, 0.5907, 0.2363], ["C", "2i", 0.1765, 0.7203, 0.4883], ["C", "2i", 0.2395, 0.4977, 0.0752], ["C", "2i", 0.2625, 0.0012, 0.0509], ["C", "2i", 0.2622, 0.6259, 0.3307], ["C", "2i", 0.297, 0.7565, 0.574], ["C", "2i", 0.3199, 0.0475, 0.2092], ["H", "2i", 0.0091, 0.0229, 0.8076], ["H", "2i", 0.0521, 0.8012, 0.9039], ["H", "2i", 0.1357, 0.376, 0.7712], ["H", "2i", 0.2895, 0.2066, 0.4962], ["H", "2i", 0.2847, 0.0803, 0.9335], ["H", "2i", 0.3267, 0.8553, 0.0193], ["H", "2i", 0.382, 0.1477, 0.1864], ["H", "2i", 0.4155, 0.5816, 0.2808], ["H", "2i", 0.4092, 0.9283, 0.2796], ["N", "2i", 0.1154, 0.1256, 0.2952], ["N", "2i", 0.3105, 0.4232, 0.9417], ["N", "2i", 0.4012, 0.7858, 0.6368]], "relaxed_in": "r²SCAN+rVV10", "starting_structure": "a measured one from the Crystallography Open Database"}, "ground_state": {"method": "r²SCAN+rVV10", "program": "dft", "energy_above_hull_meV_per_atom": 281, "magnetic_order": "none"}, "notes_on_the_results": {"notes": ["Without the coupling, neither edge is a threefold level that lies clear of the other bands, so no split-off energy is given.", "The remaining notes are on the crystal's structure and ground state.", "Its volume ends 6% smaller than in the measured structure from which it began. The calculation leaves out thermal and zero-point expansion."]}, "run_times": {"this_property": ["r²SCAN single point, 2 runs (46 atoms): 5 s (3×3×3 k-mesh) and 17 s (120 k-points) on 16 vCPUs (AMD EPYC).", "r²SCAN single point with band energies, 3 runs (46 atoms, 3×3×3 k-mesh): from 10 s (bands at 30 k-points) to 18 s (bands at 121 k-points) on 16 vCPUs (AMD EPYC), summing to 45 s.", "r²SCAN+SOC single point with band energies (46 atoms, 3×3×3 k-mesh, with a search for the band edges over many further k-points): 16 s on 16 vCPUs (AMD EPYC).", "Together these used 22 vCPU-minutes."]}}